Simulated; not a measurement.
{"formula": "In3Te", "space_group": "Imma", "property": "relaxed structure and formation energy", "method": {"name": "r²SCAN+rVV10", "program": "dft", "known_error": "On compounds with a large volume per atom in our tests, it missed measured formation enthalpies by 0.06 eV per atom and volumes by 1.7% on average. Its competing phases and elements may have used any of our builds. Put on one zero, their energies agreed within 0.13 meV per atom in nine of ten, but about one magnetic run in fifty ended in another state."}, "notes": ["A learned potential took the relaxation's first steps, and DFT finished it. No distortion of lower symmetry was looked for, except any that an order of spins or orbitals brings, so the crystal may be unstable against one.", "The values with spin–orbit coupling rest on a further run, with no atom moved. All the others leave it out.", "The hull is built from a list of measured and predicted phases of these elements, in the same method. Most of those were relaxed by a learned potential and then loosely by DFT, which in a few left the potential's cell as it was.", "The states at the Fermi level are averaged over about 0.1 eV.", "A label such as In1 counts that element's sites, in the structure's order.", "The formation energy is relative to fcc In and trigonal Te.", "Our list of phases has no other structure of this formula, so none was compared."], "caution": "Some of these results are doubtful; see the notes after them.", "structure": {"cell": {"a": 8.324, "b": 8.37, "c": 6.52}, "sites": [["In", "4e", 0, 0.25, 0.0958], ["In", "8g", 0.25, 0.0135, 0.25], ["Te", "4e", 0, 0.25, 0.6383]], "relaxed_in": "r²SCAN+rVV10", "before_relaxation": {"source": "a calculated one from the Alexandria database", "space_group": "Pnma", "cell": {"a": 8.469, "b": 8.465, "c": 6.644}, "sites": [["In", "4c", 0.0216, 0.25, 0.0896], ["In", "8d", 0.2489, 0.0113, 0.3198], ["Te", "4c", 0.0062, 0.25, 0.6219]]}}, "values": {"formation_energy_eV_per_atom": -0.166, "energy_above_hull_meV_per_atom": 54, "cohesive_energy_eV_per_atom": 2.78, "band_gap_eV": 0.0, "states_at_fermi_level_per_eV_per_atom": 0.36, "unenhanced_sommerfeld_coefficient_mJ_per_K2_per_mol_of_atoms": 0.85, "density_g_per_cm3": 6.9, "volume_Å3_per_atom": 28.39, "magnetic_order": "none", "formation_energy_with_spin_orbit_eV_per_atom": -0.163, "band_gap_with_spin_orbit_eV": 0.0, "states_at_fermi_level_with_spin_orbit_per_eV_per_atom": 0.36, "dimensions_of_bonding": 3, "is_polar": false, "nearest_neighbours_Å": {"In–Te": 2.98, "In–In": 3.04}, "neighbours": {"In1": "2 Te at 2.98 and 3.54 Å and 4 In at 3.04 Å", "In2": "4 In (2 at 3.04 and 2 at 3.27 Å) and 2 Te at 3.12 Å", "Te": "6 In (1 at 2.98, 4 at 3.12 and 1 at 3.54 Å)"}, "lowest_mixture_of_other_formulas": [{"formula": "In4Te3", "space_group": "Pnnm", "share_of_atoms": 0.583, "formation_energy_eV_per_atom": -0.377, "structure_is_from": "the Materials Project"}, {"formula": "In", "share_of_atoms": 0.417}], "energy_above_that_mixture_meV_per_atom": 54}, "notes_on_the_results": {"notes": ["The crystal's relaxation moved far from the starting structure.", "The crystal's relaxation began in space group Pnma with 16 atoms in the primitive cell, and ended within 0.03 Å of the higher symmetry of space group Imma.", "No moments survive from a start with parallel spins."]}, "run_times": {"relaxation_and_ground_state": ["The learned potential PET-MAD, first guess at the structure, which DFT may not use (16 atoms): 18 s on 4 vCPUs (Intel Xeon).", "r²SCAN+rVV10 single point, 6 runs: from 6 s (8 atoms, 192 k-points, light settings) to 24 s (16 atoms, 72 k-points, spin-polarised, light settings) on 4 vCPUs, summing to 93 s.", "r²SCAN+rVV10 single point (8 atoms, 360 k-points): 3 s on one H100 GPU.", "r²SCAN+rVV10 relaxation, 3 runs: from 18 s (8 atoms, 192 k-points, 4 steps) to 1.7 min (16 atoms, 96 k-points, 9 steps) on 4 vCPUs, summing to 3.3 min.", "r²SCAN+rVV10 relaxation (16 atoms, 96 k-points, 6 steps): 19 s on 16 vCPUs (AMD EPYC).", "r²SCAN+rVV10 single point with band energies (8 atoms, 192 k-points, bands at 176 k-points): 21 s on 4 vCPUs (Intel Xeon 6975P-C).", "r²SCAN+rVV10 single point with density of states (8 atoms, 5×5×5 k-mesh, 10×10×10 k-mesh for the density of states): 9 s on 16 vCPUs (Intel Xeon).", "r²SCAN+rVV10+SOC single point with density of states (8 atoms, 5×5×5 k-mesh, 10×10×10 k-mesh for the density of states): 3 s on one H100 GPU.", "Together these used 29 vCPU-minutes and 6 s of an H100."]}}